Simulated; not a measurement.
{"formula": "Sr2Ge2Bi", "space_group": "Cmmm", "property": "Bader charges", "method": {"name": "r²SCAN+rVV10, with Bader's analysis of the density", "program": "our DFT code", "known_error": "In our tests on over 100 crystals, our DFT code's and VASP's mean charges of an element differed by 0.01 e in the median, and by about 0.3 e at most, in perchlorates, where our DFT code's match a calculation with all the electrons."}, "notes": ["A Bader charge is not an oxidation state: in a salt it's usually smaller, and in an alloy it also counts how the atoms share the space.", "Our own script averages the atoms' charges, and gives any maximum of the density on a bond between two like atoms of a non-metal or metalloid to those atoms.", "Electrons between the atoms, as in an electride, count as an atom's unless the density has a maximum there.", "The values leave out spin–orbit coupling."], "structure": {"cell": {"a": 4.216, "b": 14.927, "c": 4.53}, "sites": [["Sr", "4i", 0, 0.1287, 0], ["Ge", "4j", 0, 0.2978, 0.5], ["Bi", "2c", 0.5, 0, 0.5]], "relaxed_in": "r²SCAN+rVV10", "starting_structure": "a calculated one, made by putting other elements into a structure from the Materials Project or the Crystallography Open Database and relaxing it with the learned potential PET-OMat"}, "values": {"mean_charges_e": {"Sr": 1.36, "Ge": -0.87, "Bi": -0.97}, "mean_basin_volumes_Å3": {"Sr": 20.4, "Ge": 28.7, "Bi": 44.2}}, "ground_state": {"method": "r²SCAN+rVV10", "program": "our DFT code", "energy_above_hull_meV_per_atom": 43, "magnetic_order": "none"}, "run_times": {"this_property": ["Our DFT code, r²SCAN+rVV10 single point with Bader charges (5 atoms, 672 k-points): 21 s on 4 vCPUs (AMD EPYC)."]}}